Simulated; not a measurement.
{"formula": "AcTh2GeN5", "space_group": "I4/mcm", "property": "effective masses", "method": {"name": "r²SCAN without spin–orbit coupling or phonons, as the bare bands' conductivity masses, averaged over each edge's carriers at 300 K", "program": "The DFT code and BoltzTraP2 26.3.1", "known_error": "We have no test on the bands of thorium, whose masses depend strongly on the functional."}, "notes": ["A carrier's mass is the harmonic mean over directions.", "The distance to the next band is the least at one k-point, among the states within 0.1 eV of the edge.", "In reality an actinide's 5f bands are much changed by spin–orbit coupling and by correlation, which are left out, so the figures for any edge that is made of them are only a rough guide.", "Coordinates of k are in the reciprocal axes of the conventional cell.", "The remaining notes are on the crystal's structure and ground state.", "The gap in r²SCAN is typically 20 to 30% too narrow, by our tests."], "caution": "Some of these results are doubtful; see the notes after them.", "structure": {"cell": {"a": 6.885, "c": 11.481}, "sites": [["Ac", "4a", 0, 0, 0.25], ["Th", "8h", 0.1827, 0.6827, 0], ["Ge", "4b", 0, 0.5, 0.25], ["N", "4c", 0, 0, 0], ["N", "16l", 0.1436, 0.6436, 0.3581]], "relaxed_in": "r²SCAN", "starting_structure": "a calculated one from the Alexandria database"}, "values": {"electron_mass_mₑ": 0.92, "electron_masses_by_direction_mₑ": {"in the ab plane": 0.64, "along c": 7.8}, "electron_density_of_states_mass_mₑ": 1.8, "effective_density_of_conduction_states_at_300_K_per_cm3": 5.9e+19, "conduction_bottom_at": "zone-boundary point k = (0, 0, 1)", "distance_to_the_next_conduction_band_eV": 0.45, "hole_mass_mₑ": 0.77, "hole_masses_by_direction_mₑ": {"in the ab plane": 0.54, "along c": 5.1}, "hole_density_of_states_mass_mₑ": 2.4, "effective_density_of_valence_states_at_300_K_per_cm3": 9.1e+19, "valence_top_at": "Γ", "distance_to_the_next_valence_band_eV": 0.0}, "ground_state": {"method": "r²SCAN", "program": "dft", "energy_above_hull_meV_per_atom": 0, "magnetic_order": "none"}, "notes_on_the_results": {"notes": ["Two bands meet at the valence top, to within 5 meV.", "HSE06 puts the valence top at zone-boundary point k = (0, 0, 1), so the holes' masses may differ from these."]}, "run_times": {"this_property": ["r²SCAN single point with band energies, 2 runs (18 atoms, 32 k-points): 12 s (bands at 27 k-points) and 12 s (bands at 1 k-point) on 4 vCPUs.", "r²SCAN single point with band energies, 5 runs (18 atoms, 32 k-points): from 17 s (bands at 245 k-points) to 51 s (bands at 320 k-points) on 16 vCPUs, summing to 2.8 min.", "BoltzTraP2, band interpolation and Boltzmann transport (18 atoms, 5 bands, 647 irreducible k-points): 11 s on 4 vCPUs (AMD EPYC).", "Together these used 48 vCPU-minutes."]}}